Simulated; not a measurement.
{"formula": "C12H11ClN4O4", "space_group": "P-1", "property": "spin–orbit splittings at the band edges", "method": {"name": "r²SCAN with spin–orbit coupling", "program": "dft", "known_error": "In our tests on 11 semiconductors with no atom heavier than tellurium, r²SCAN's split-off energies were typically 5% under the measured ones (in Carrier and Wei, arXiv:cond-mat/0403409), while its gaps are usually too narrow, and its spin splittings have had only one test against measurement (Sakano et al., arXiv:1205.3005)."}, "notes": ["The bands, and so the gap, were made self-consistent with spin–orbit coupling, with no atom moved.", "The crystal has an inversion, which with time reversal keeps every level twofold, so no band's spins are split.", "Coordinates of k are in the reciprocal axes of the conventional cell."], "caution": "The crystal's structure or ground state is in some doubt; see the notes after the results.", "structure": {"cell": {"a": 6.897, "b": 6.996, "c": 13.331, "alpha": 83.27, "beta": 79.15, "gamma": 86.91}, "sites": [["C", "2i", 0.0022, 0.0463, 0.2431], ["C", "2i", -0.0001, 0.1606, 0.5911], ["C", "2i", 0.0366, 0.3661, 0.8241], ["C", "2i", 0.0935, 0.2772, 0.9133], ["C", "2i", 0.0948, 0.7466, 0.4846], ["C", "2i", 0.1073, 0.9464, 0.3235], ["C", "2i", 0.1571, 0.5639, 0.1651], ["C", "2i", 0.2177, 0.6606, 0.9946], ["C", "2i", 0.2971, 0.7669, 0.4741], ["C", "2i", 0.2971, 0.1942, 0.9127], ["C", "2i", 0.3112, 0.9612, 0.3139], ["C", "2i", 0.4073, 0.8731, 0.3901], ["H", "2i", 0.0146, 0.6621, 0.5511], ["H", "2i", 0.0453, 0.1628, 0.0995], ["H", "2i", 0.1373, 0.3803, 0.7515], ["H", "2i", 0.1577, 0.1721, 0.5838], ["H", "2i", 0.2952, 0.0371, 0.9195], ["H", "2i", 0.2988, 0.7343, 0.8404], ["H", "2i", 0.3554, 0.2335, 0.9778], ["H", "2i", 0.3938, 0.0437, 0.2474], ["H", "2i", 0.3954, 0.2436, 0.8415], ["H", "2i", 0.4758, 0.5983, 0.9028], ["H", "2i", 0.4356, 0.1127, 0.6162], ["O", "2i", 0.1208, 0.095, 0.1556], ["O", "2i", 0.1771, 0.9218, 0.741], ["O", "2i", 0.3042, 0.5645, 0.6233], ["O", "2i", 0.4259, 0.2968, 0.4521], ["N", "2i", 0.0335, 0.7379, 0.9968], ["N", "2i", 0.2839, 0.5718, 0.0778], ["N", "2i", 0.3445, 0.6731, 0.9053], ["N", "2i", 0.3983, 0.6718, 0.5542], ["Cl", "2i", 0.2483, 0.46, 0.2719]], "relaxed_in": "r²SCAN+rVV10", "starting_structure": "a measured one from the Crystallography Open Database"}, "values": {"r²SCAN_gap_without_the_coupling_eV": 1.96, "r²SCAN_gap_with_the_coupling_eV": 1.96, "valence_top_at": "near k = (0, 0.5, 0.33)", "conduction_bottom_at": "zone-boundary point k = (0, 0, 0.5)", "valence_spin_splitting_meV": 0, "valence_spin_splitting_coefficient_α_eV_Å": 0, "conduction_spin_splitting_meV": 0, "conduction_spin_splitting_coefficient_α_eV_Å": 0}, "ground_state": {"method": "r²SCAN+rVV10", "program": "dft", "energy_above_hull_meV_per_atom": 309, "magnetic_order": "none"}, "notes_on_the_results": {"notes": ["Without the coupling, neither edge is a threefold level that lies clear of the other bands, so no split-off energy is given.", "The remaining notes are on the crystal's structure and ground state.", "Its volume ends 8% smaller than in the measured structure from which it began. The calculation leaves out thermal and zero-point expansion.", "In our tests on crystals of molecules, so narrow a gap in r²SCAN+rVV10 was typically 25 to 40% narrower than HSE06's, which may itself be too narrow."]}, "run_times": {"this_property": ["r²SCAN single point, 2 runs (64 atoms): 5 s (18 k-points) and 70 s (72 k-points) on 16 vCPUs.", "r²SCAN single point with band energies, 2 runs (64 atoms, 18 k-points): 18 s (bands at 31 k-points) and 38 s (bands at 73 k-points) on 16 vCPUs (Intel Xeon).", "r²SCAN+SOC single point with band energies (64 atoms, 18 k-points, with a search for the band edges over many further k-points): 45 s on 16 vCPUs (Intel Xeon).", "Together these used 47 vCPU-minutes."]}}